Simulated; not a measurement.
{"formula": "HoVO4", "space_group": "I4_1/amd", "property": "relaxed structure and ground state", "method": {"name": "r²SCAN+rVV10", "program": "our DFT code", "in_general": "The crystal is relaxed with density functional theory in our DFT code, a plane-wave PAW code, using r²SCAN+rVV10, with spin. That is r²SCAN, a meta-GGA functional, with the nonlocal rVV10 term for dispersion forces. DFT starts from a learned potential's guess (PET-MAD or PET-OMat) where that lies near the starting structure, and from the starting structure too where the guess goes far. A few collinear magnetic orders are tried wherever a moment survives, and the relaxation keeps the starting symmetry unless such an order lowers it. All this is at 0 K, for perfectly ordered crystals, without zero-point energy, spin–orbit coupling or a Hubbard U.", "caveats": ["Holding 4f in the core leaves false steps in formation energy. Beyond La's own error against measurement, our sesquioxides in plain r²SCAN are bound too weakly by 0.4 eV for each Pr, 0.25 for Nd and 0.1 for Sm, and too strongly by up to 0.1 for Tb to Er and 0.2 for Tm.", "The steps are smaller in alloys. The energy above competing phases mostly cancels these steps. A frozen 4f shell overstates the lanthanides' contraction. In our r²SCAN tests against measured cells, insulators' volumes were typically 2% too large with Pr or Nd and 1 to 2% too small with Dy to Tm, against 0.5% too large with Y, La or Lu.", "Our PAW files hold the 4f electrons of Ho in the core, as those of a trivalent ion, so its 4f moments and levels are left out unless a method treats that shell by name."]}, "notes": ["Ho is calculated as trivalent, with its 4f electrons held in the core, so their moment and levels are left out. Its PAW file is pslibrary's, regenerated by Quantum ESPRESSO 7.5's atomic code with an added f projector that was set by agreement with VASP.", "Holding 4f in the core leaves false steps in formation energy. Beyond La's own error against measurement, our sesquioxides in plain r²SCAN are bound too weakly by 0.4 eV for each Pr, 0.25 for Nd and 0.1 for Sm, and too strongly by up to 0.1 for Tb to Er and 0.2 for Tm. Gd's and Lu's, with 4f in the valence, are 0.15 and 0.2 too weak on that scale. The steps are smaller in alloys. The energy above competing phases mostly cancels these steps. A frozen 4f shell overstates the lanthanides' contraction. In our r²SCAN tests against measured cells, insulators' volumes were typically 2% too large with Pr or Nd and 1 to 2% too small with Dy to Tm, against 0.5% too large with Y, La or Lu."], "structure": {"origin_choice": 2, "cell": {"a": 7.064, "c": 6.239}, "sites": [["Ho", "4a", 0, 0.75, 0.125], ["V", "4b", 0, 0.25, 0.375], ["O", "16h", 0, 0.0648, 0.2]], "relaxed_in": "r²SCAN+rVV10", "starting_structure": "a measured one from the Crystallography Open Database", "before_relaxation": {"space_group": "I4_1/amd", "origin_choice": 2, "cell": {"a": 7.121, "c": 6.293}, "sites": [["Ho", "4a", 0, 0.75, 0.125], ["V", "4b", 0, 0.25, 0.375], ["O", "16h", 0, 0.064, 0.203]]}}, "values": {"volume_Å3_per_atom": 12.97, "density_g_per_cm3": 5.97, "band_gap_eV": 3.33, "least_direct_gap_eV": 3.33, "magnetic_order_without_4f_moments": "none"}, "measured": ["Measured at an unlisted temperature: a = 7.121 Å and c = 6.293 Å (Fuess and Kallel, Journal of Solid State Chemistry 5, 11, 1972; COD 1526061). The relaxed volume is 2.4% smaller. In the measured cell, the relaxed fractional coordinates put every atom within 0.02 Å of its measured place."], "notes_on_the_results": {"notes": ["Relaxed HoVO₄: space group I4_1/amd, 12 atoms in the primitive cell, 12.97 Å³ per atom, 5.97 g/cm³", "Neighbours: Ho has 8 O (4 at 2.27 and 4 at 2.41 Å) [distorted HoO₈ triangular dodecahedron]. V has 4 O at 1.70 Å [VO₄ tetrahedron, angles 100 to 114°]. O has 1 V at 1.70 Å and 2 Ho at 2.27 and 2.41 Å. The shortest Ho–V distance is 3.12 Å, Ho–Ho 3.86 Å and V–V 3.86 Å.", "Formation energy: −3.362 eV per atom, from hcp Ho (space group P6_3/mmc; taken without spin, though weak 5d moments would lower it by about 20 meV per atom), bcc V (space group Im-3m) and O₂ molecules.", "Magnetism: no moments survive from a start with parallel spins. Ho's 4f moment is left out, since its 4f electrons are held in the core.", "Band gap (r²SCAN+rVV10): 3.33 eV, direct, at Γ."]}, "run_times": {"this_calculation": ["Our DFT code, r²SCAN+rVV10 single point, 2 runs (12 atoms): 7 s (256 k-points) and 9 s (4×4×4 k-mesh, spin-polarised) on 4 vCPUs (AMD EPYC).", "Our DFT code, r²SCAN+rVV10 relaxation (12 atoms, 4×4×4 k-mesh, 6 steps): 13 s on 4 vCPUs (AMD EPYC).", "Our DFT code, r²SCAN+rVV10 single point with band energies, 3 runs (12 atoms, 4×4×4 k-mesh): from 5 s (bands at 10 k-points) to 9 s (bands at 60 k-points) on 4 vCPUs, summing to 21 s.", "Together these used 3.3 vCPU-minutes."]}}